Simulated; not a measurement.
{"formula": "PrPt", "space_group": "Pnma", "property": "relaxed structure and ground state", "method": {"name": "optB86b-vdW", "program": "VASP 6.6.1", "in_general": "The crystal is relaxed with density functional theory in VASP, a plane-wave PAW code, using optB86b-vdW, a nonlocal van der Waals functional, with spin. DFT starts from a learned potential's guess (PET-MAD or PET-OMat) where that lies near the starting structure, and from the starting structure too where the guess goes far. A few collinear magnetic orders are tried wherever a moment survives, and the relaxation keeps the starting symmetry unless such an order lowers it. All this is at 0 K, for perfectly ordered crystals, without zero-point energy, spin–orbit coupling or a Hubbard U. VASP gives the energies, forces and stresses, and our own optimiser moves the atoms and the cell, with the stress corrected for the finite cutoff.", "caveats": ["Holding 4f in the core can leave false steps in formation energy against La and Lu, which keep it in the valence. We haven't measured them in optB86b-vdW. A frozen 4f shell overstates the lanthanides' contraction. In our r²SCAN tests against measured cells, insulators' volumes were typically 2% too large with Pr or Nd and 1 to 2% too small with Dy to Tm, against 0.5% too large with Y, La or Lu.", "Our PAW files hold the 4f electrons of Pr in the core, as those of a trivalent ion, so its 4f moments and levels are left out unless a method treats that shell by name."]}, "notes": ["Pr is calculated as trivalent, with its 4f electrons held in the core, so their moment and levels are left out.", "Holding 4f in the core can leave false steps in formation energy against La and Lu, which keep it in the valence. We haven't measured them in optB86b-vdW. A frozen 4f shell overstates the lanthanides' contraction. In our r²SCAN tests against measured cells, insulators' volumes were typically 2% too large with Pr or Nd and 1 to 2% too small with Dy to Tm, against 0.5% too large with Y, La or Lu."], "structure": {"cell": {"a": 7.345, "b": 4.61, "c": 5.728}, "sites": [["Pr", "4c", 0.1828, 0.25, 0.1403], ["Pt", "4c", 0.0439, 0.25, 0.6541]], "relaxed_in": "optB86b-vdW", "starting_structure": "a calculated one from the Materials Project", "before_relaxation": {"space_group": "Pnma", "cell": {"a": 7.418, "b": 4.619, "c": 5.744}, "sites": [["Pr", "4c", 0.1831, 0.25, 0.1381], ["Pt", "4c", 0.0444, 0.25, 0.6525]]}}, "values": {"volume_Å3_per_atom": 24.24, "density_g_per_cm3": 11.51, "formation_energy_eV_per_atom": -1.128, "band_gap_eV": 0.0, "magnetic_order_without_4f_moments": "none"}, "notes_on_the_results": {"notes": ["Relaxed PrPt: space group Pnma, 8 atoms in the primitive cell, 24.24 Å³ per atom, 11.51 g/cm³", "Neighbours: Pr has 7 Pt at 2.97 to 3.14 Å and 8 Pr (4 at 3.81, 2 at 3.88 and 2 at 3.89 Å). Pt has 7 Pr at 2.97 to 3.14 Å and 2 Pt at 2.97 Å.", "Formation energy: −1.128 eV per atom, from double hcp Pr (space group P6_3/mmc) and fcc Pt (space group Fm-3m).", "Magnetism: no moments. No lower state came from starting with parallel spins. Pr's 4f moment is left out, since its 4f electrons are held in the core.", "Band gap (optB86b-vdW): none, so it is a metal. The density of states at the Fermi level, averaged over about 0.1 eV, is 0.54 per eV per atom."]}, "run_times": {"this_calculation": ["VASP, optB86b-vdW single point, 4 runs (8 atoms): from 49 s (120 k-points, light settings) to 90 s (240 k-points) on 16 vCPUs (AMD EPYC), summing to 4.5 min.", "The learned potential PET-OMat, finite-difference Hessian to precondition DFT's relaxation, 2 runs (8 atoms): 9 to 10 s each on 4 vCPUs (Intel Xeon).", "VASP, optB86b-vdW relaxation, 2 runs (8 atoms): 4.4 min (96 k-points, 4 steps) and 4.7 min (240 k-points, 3 steps) on 16 vCPUs (AMD EPYC).", "VASP, optB86b-vdW single point with band energies (8 atoms, 240 k-points, bands at 138 k-points): 3.3 min on 16 vCPUs (AMD EPYC).", "Together these used 4.5 vCPU-hours."]}}